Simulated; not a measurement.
{"formula": "ScHfPdAu", "space_group": "F-43m", "property": "orbital make-up of the electronic states", "method": {"name": "r²SCAN, with Löwdin's projections of the states", "program": "our DFT code", "known_error": "In our tests on 61 crystals, our DFT code and VASP agreed within 0.05 eV on a centre and 1 point on a share nine times in ten, but another choice of orbitals often changes a share by 10 to 60% of itself, and typically moves a centre by 0.1 eV, or by 0.3 for an early metal's d and 0.7 for a metal's p."}, "notes": ["Our DFT code projects the states on free atoms' orbitals, made orthogonal by Löwdin's method, and our own script averages over energy, so counts and shares are approximate.", "A shell's centre is the mean energy of the middle 80% of its filled states, over all its element's atoms, and its marks are the means around their 10% and 90% points. Its count includes its share of the bonds, so a formally empty shell has one too.", "Energies are from the Fermi level, and states are counted down to −12 eV, or −17 for Sc 3d and Hf 5d. A shell may have gaps between its marks, so its centre is a mean and needn't be a level. Weight in a distant band can pull a mark far out, and the centre too.", "Densities of states are of both spins, and are converged to about 5%, except beside narrow peaks and in dips. Those at the Fermi level are averaged over about 0.1 eV, so beside a steep edge they take in its tail.", "The rest of the states lies in shells that aren't named, such as most elements' outer s, or in no orbital, as between the atoms. Most metals' empty p shells aren't projected on, so their neighbours' counts and shares take in part of that weight.", "The d shell of Sc is wide enough to take in part of the neighbours' states, so its weight in the filled states and at the Fermi level can be too high.", "These states are calculated without spin–orbit coupling, which would split Au 5d and Hf 5d."], "values": {"filled_shells": {"Sc 3d": {"electrons_per_atom": 1.8, "centre_eV": -2.53, "lower_mark_eV": -5.8, "upper_mark_eV": -0.2}, "Hf 5d": {"electrons_per_atom": 3.0, "centre_eV": -2.7, "lower_mark_eV": -5.9, "upper_mark_eV": -0.3}, "Pd 4d": {"electrons_per_atom": 9.2, "centre_eV": -3.66, "lower_mark_eV": -4.8, "upper_mark_eV": -2.5}, "Au 5d": {"electrons_per_atom": 9.5, "centre_eV": -5.65, "lower_mark_eV": -6.1, "upper_mark_eV": -4.2}}, "states_at_the_fermi_level_per_eV_per_atom": 0.73, "mean_states_per_eV_per_atom_in_ranges_from_the_fermi_level": {"−1.5 to 0 eV": 0.57, "−0.3 to 0 eV": 0.69, "0 to 0.3 eV": 0.86, "0 to 1.5 eV": 1.07}, "shares_at_the_fermi_level_percent": {"Hf 5d": 40, "Sc 3d": 29, "Pd 4d": 8, "Au 5d": 4, "the rest": 19}, "states_at_the_fermi_level_per_eV_per_atom_of_its_element": {"Sc 3d": 0.85, "Hf 5d": 1.18, "Pd 4d": 0.22, "Au 5d": 0.12}}, "structure": {"cell": {"a": 6.69}, "sites": [["Sc", "4a", 0, 0, 0], ["Hf", "4b", 0.5, 0.5, 0.5], ["Pd", "4c", 0.25, 0.25, 0.25], ["Au", "4d", 0.75, 0.75, 0.75]], "relaxed_in": "r²SCAN", "starting_structure": "a calculated one from the Alexandria database"}, "ground_state": {"method": "r²SCAN", "program": "our DFT code", "energy_above_hull_meV_per_atom": 91, "magnetic_order": "none"}, "notes_on_the_results": {"notes": ["Within 1.5 eV of the Fermi level the density of states, per eV and atom and averaged over about 0.1 eV, is highest (1.51) at +0.70 eV. It stays above half of that from +0.03 to +0.88 eV. Within 1.5 eV of the Fermi level it is lowest (0.43) at the lower end of that range."]}, "run_times": {"this_property": ["Our DFT code, r²SCAN single point with density of states (4 atoms, 9×9×9 k-mesh, 17×17×17 k-mesh for the density of states): 23 s on 4 vCPUs (AMD EPYC)."]}}